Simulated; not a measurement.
{"formula": "CuAu6Ga2", "space_group": "C2/m", "property": "orbital make-up of the electronic states", "method": {"name": "r²SCAN, with Löwdin's projections of the states", "program": "our DFT code", "known_error": "In our tests on 61 crystals, our DFT code and VASP agreed within 0.05 eV on a centre and 1 point on a share nine times in ten, but another choice of orbitals often changes a share by 10 to 60% of itself, and typically moves a centre by 0.1 eV, or by 0.3 for an early metal's d and 0.7 for a metal's p."}, "notes": ["Our DFT code projects the states on free atoms' orbitals, made orthogonal by Löwdin's method, and our own script averages over energy, so counts and shares are approximate.", "A shell's centre is the mean energy of the middle 80% of its filled states, over all its element's atoms, and its marks are the means around their 10% and 90% points. Its count includes its share of the bonds, so a formally empty shell has one too.", "Energies are from the Fermi level, and states are counted down to −12 eV, or −17 for Ga 4s and Ga 4p. A shell may have gaps between its marks, so its centre is a mean and needn't be a level. Weight in a distant band can pull a mark far out, and the centre too.", "Densities of states are of both spins, and are converged to about 5%, except beside narrow peaks and in dips. Those at the Fermi level are averaged over about 0.1 eV, so beside a steep edge they take in its tail.", "The rest of the states lies in shells that aren't named, such as most elements' outer s, or in no orbital, as between the atoms. Most metals' empty p shells aren't projected on, so their neighbours' counts and shares take in part of that weight.", "These states are calculated without spin–orbit coupling, which would split Au 5d."], "structure": {"cell": {"a": 11.749, "b": 3.928, "c": 8.443, "beta": 129.64}, "sites": [["Cu", "2a", 0, 0, 0], ["Au", "4i", 0.0138, 0, 0.6786], ["Au", "4i", 0.3061, 0, 0.3496], ["Au", "4i", 0.3354, 0, 0.9903], ["Ga", "4i", 0.3697, 0, 0.7065]], "relaxed_in": "r²SCAN", "starting_structure": "a calculated one from the Alexandria database"}, "values": {"filled_shells": {"Cu 3d": {"electrons_per_atom": 9.8, "centre_eV": -2.93, "lower_mark_eV": -4.7, "upper_mark_eV": -2.2}, "Au 5d": {"electrons_per_atom": 9.7, "centre_eV": -4.81, "lower_mark_eV": -6.5, "upper_mark_eV": -2.9}, "Ga 4s": {"electrons_per_atom": 1.4, "centre_eV": -7.04, "lower_mark_eV": -10.0, "upper_mark_eV": -1.1}, "Ga 4p": {"electrons_per_atom": 2.4, "centre_eV": -4.52, "lower_mark_eV": -8.0, "upper_mark_eV": -0.7}}, "states_at_the_fermi_level_per_eV_per_atom": 0.29, "mean_states_per_eV_per_atom_in_ranges_from_the_fermi_level": {"−1.5 to 0 eV": 0.31, "−0.3 to 0 eV": 0.29, "0 to 0.3 eV": 0.29, "0 to 1.5 eV": 0.28}, "shares_at_the_fermi_level_percent": {"Ga 4p": 27, "Au 5d": 21, "Ga 4s": 11, "Cu 3d": 4, "the rest": 37}, "states_at_the_fermi_level_per_eV_per_atom_of_its_element": {"Cu 3d": 0.096, "Au 5d": 0.093, "Ga 4s": 0.15, "Ga 4p": 0.35}}, "ground_state": {"method": "r²SCAN", "program": "our DFT code", "energy_above_hull_meV_per_atom": 40, "magnetic_order": "none"}, "notes_on_the_results": {"notes": ["Within 1.5 eV of the Fermi level the density of states, per eV and atom and averaged over about 0.1 eV, is highest (0.36) at −1.10 eV. Within 1.5 eV of the Fermi level it is lowest (0.25) at +1.10 eV."]}, "run_times": {"this_property": ["Our DFT code, r²SCAN single point with density of states (9 atoms, 10×10×10 k-mesh, 18×18×18 k-mesh for the density of states): 1.8 min on 16 vCPUs (AMD EPYC)."]}}